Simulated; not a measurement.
{"formula": "BiCoF6", "space_group": "P-1", "property": "dielectric response", "method": {"name": "r²SCAN+U (U = 2.3 eV on Co) finite displacements for the vibrations and the Born charges, by forces and Berry phases, and HSE06 perturbation theory for the electronic permittivity, at 0 K, in its magnetic order", "program": "dft", "known_error": "In our tests of this method on magnetic insulators in which HSE06 gave a value, most of them with a U, the electronic permittivity was typically 5% from the measured one (12 crystals, whose mean errors reached 10%), and the static one typically 7% (15, many measured at room temperature, whose mean errors reached 21%)."}, "notes": ["Perturbation theory here doesn't take r²SCAN with spin, so the electronic permittivity is HSE06's, on the same structure.", "The indices and the reflectance, at normal incidence, hold well below the gap and above the vibrations, and the polarisability is by Clausius and Mossotti's relation. A single permittivity is a mean over directions, and the single index and the reflectance follow from the mean electronic permittivity. The principal indices are listed lowest first, and the birefringence is their spread.", "Tensors have x along a and y in the plane of a and b, and a Born tensor is that of the atom at its site's listed position, with a row for each direction of the field. An element's sites are numbered in the structure's order.", "The listed frequencies are harmonic, at Γ and transverse, with each degenerate set given once. Stability away from Γ wasn't calculated.", "The values leave out spin–orbit coupling.", "The remaining notes are on the crystal's structure and ground state.", "In our tests on five chlorides and bromides, the gap in r²SCAN with a U was up to 1.5 eV too narrow. We have tested no fluoride, whose gap may be several eV too narrow.", "r²SCAN+U can choose the wrong magnetic order, or give one to a crystal that really has none.", "With a U, an order of the d orbitals can distort a crystal far more than it really does."], "values": {"static_permittivity": 13.1, "electronic_permittivity": 2.9, "ionic_permittivity": 10.2, "refractive_index": 1.7, "principal_refractive_indices": [1.672, 1.699, 1.738], "birefringence": 0.067, "reflectance_below_the_gap": 0.068, "electronic_polarisability_Å3_per_formula_unit": 10.9, "static_permittivity_tensor": [[12.2, 2.0, -1.0], [2.0, 14.0, 0.1], [-1.0, 0.1, 13.1]], "electronic_permittivity_tensor": [[2.84, 0.04, -0.05], [0.04, 2.85, 0.02], [-0.05, 0.02, 3.01]], "born_charges_e": [{"site": "Bi", "mean": 4.58, "tensor": [[4.44, 0.56, 0.04], [-0.52, 4.5, 0.03], [0.02, -0.01, 4.79]]}, {"site": "Co", "mean": 3.81, "tensor": [[3.68, -0.58, -0.1], [0.95, 3.65, 0.12], [-0.22, 0.08, 4.1]]}, {"site": "F1", "mean": -1.42, "tensor": [[-1.7, -0.61, 1.01], [-0.68, -1.08, 0.59], [1.03, 0.62, -1.48]]}, {"site": "F2", "mean": -1.36, "tensor": [[-1.65, 0.57, -0.97], [0.49, -0.95, 0.54], [-0.96, 0.51, -1.47]]}, {"site": "F3", "mean": -1.42, "tensor": [[-0.71, 0.05, -0.01], [-0.02, -2.05, -1.2], [0.03, -1.16, -1.49]]}], "infrared_active_frequencies_cm-1": [94, 101, 112, 154, 162, 200, 263, 279, 290, 391, 396, 431], "permittivity_that_each_adds": [1.82, 1.73, 0.72, 0.68, 0.41, 1.53, 0.24, 0.53, 0.49, 0.72, 0.65, 0.68], "other_optical_frequencies_cm-1": [114, 116, 195, 210, 254, 266, 293, 415, 554], "highest_polar_longitudinal_frequency_cm-1": 598}, "structure": {"cell": {"a": 5.222, "b": 5.241, "c": 5.745, "alpha": 63.33, "beta": 63.3, "gamma": 60.85}, "sites": [["Bi", "1a", 0, 0, 0], ["Co", "1h", 0.5, 0.5, 0.5], ["F", "2i", 0.1308, 0.4212, 0.7293], ["F", "2i", 0.2794, 0.8718, 0.2689], ["F", "2i", 0.4158, 0.7186, 0.7319]], "relaxed_in": "r²SCAN+U (U = 2.3 eV on Co)", "starting_structure": "a calculated one, made by putting other elements into a structure from the Materials Project or the Crystallography Open Database and relaxing it with the learned potential PET-OMat"}, "ground_state": {"method": "r²SCAN+U", "program": "dft", "energy_above_hull_meV_per_atom": 51, "magnetic_order": "antiferromagnetic"}, "notes_on_the_results": {"notes": ["Of the 10.2 that the ions add to the mean permittivity, 1.82 comes from the vibration at 94 cm⁻¹ (kinetic energy 68% F and 26% Bi), 1.73 from that at 101 cm⁻¹ (73% F and 23% Bi) and 1.53 from that at 200 cm⁻¹ (87% F). The polar vibrations' mean frequency, weighted by what each adds and taken over inverse squares, is 137 cm⁻¹.", "The lowest optical vibration's kinetic energy is 68% F and 26% Bi, and the highest one's 100% F.", "The structure's symmetry forbids piezoelectricity.", "For comparison, the crystal was relaxed again and calculated wholly in PBEsol, with a U of 3.32 eV on Co. Its volume there is 6.2% larger. Its gap on the k-mesh is then 1.19 eV. That gives a mean electronic permittivity of 3.70 and a static one of 13.8, with the lowest vibration at 91 cm⁻¹. That relaxation, and any run in PBEsol with phonons or Berry phases, count in this record's times, but not in its values.", "The remaining notes are on the crystal's structure and ground state.", "The crystal's relaxation began in space group R-3 with 8 atoms in the primitive cell, and didn't keep that symmetry."]}, "run_times": {"this_property": ["r²SCAN+U finite-difference Γ-point phonons with their ground state (16 atoms, 75 k-points, spin-polarised): 8.8 min on 16 vCPUs (AMD EPYC).", "r²SCAN+U single point with Berry-phase polarisation, 25 runs (16 atoms, 120 k-points, spin-polarised): 13 to 56 s each on 16 vCPUs (AMD EPYC), summing to 16 min.", "HSE06 single point, with its SCF unconverged (16 atoms, 18 k-points, spin-polarised): 58 s on 16 vCPUs (AMD EPYC).", "HSE06 single point (16 atoms, 18 k-points, spin-polarised): 10 min on 16 vCPUs (AMD EPYC).", "HSE06 DFPT permittivity and Born charges with their ground state (16 atoms, 18 k-points, further k-points of its own for the field's response, spin-polarised): 8.2 min on 16 vCPUs (AMD EPYC).", "PBEsol+U single point, 4 runs (16 atoms, spin-polarised): from 11 s (24 k-points, light settings) to 16 s (48 k-points) on 4 vCPUs (AMD EPYC), summing to 54 s.", "PBEsol+U single point (16 atoms, 168 k-points, spin-polarised): 26 s on 16 vCPUs (AMD EPYC).", "PBEsol+U search for the lowest filling of the orbitals, 2 runs (16 atoms, 12 k-points, spin-polarised, light settings): 8 to 34 s each on 4 vCPUs (AMD EPYC).", "PBEsol+U relaxation (16 atoms, 48 k-points, spin-polarised, 8 steps): 19 s on 16 vCPUs (AMD EPYC).", "PBEsol+U single point with band energies, 2 runs (16 atoms, 168 k-points, spin-polarised): 24 s (bands at 59 k-points) and 36 s (bands at 145 k-points) on 16 vCPUs (AMD EPYC).", "PBEsol+U DFPT Γ-point phonons, permittivity and Born charges with their ground state (16 atoms, 108 k-points, 144-point k-mesh for the field's response in a reduced basis, spin-polarised): 47 min on 16 vCPUs (AMD EPYC).", "Together these used 25 vCPU-hours."]}}